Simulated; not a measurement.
{"formula": "TmSc2In3Se6", "space_group": "C2/m", "property": "refractive index and optical absorption", "method": {"name": "r²SCAN+rVV10 by independent particles, moved to HSE06's gap, without excitons, local fields, phonons or spin–orbit coupling", "program": "our DFT code", "known_error": "We have no test with 4f electrons held in the core, and in our tests on 54 other crystals with direct gaps over 1.2 eV, it missed the refractive index measured below the gap by 3% on average."}, "notes": ["The 4f electrons of Tm are held in the core, so every transition from or to them is missing, and the real crystal can absorb light below these onsets.", "Spin–orbit coupling, which is left out, may lower the onsets.", "The onsets share the error of HSE06's gap. In our tests on six semiconductors with 4f electrons in the core, HSE06's gap was narrower than the measured one, mostly an edge of absorption, by 0.35 eV on average and by up to 0.6.", "Coordinates of k are in the reciprocal axes of the conventional cell.", "The remaining notes are on the crystal's structure and ground state.", "Tm is calculated as trivalent, with its 4f electrons held in the core, so their moment and levels are left out. Its PAW file is pslibrary's, regenerated with an added f projector that was set by agreement with VASP.", "Tm's empty 4f level may really lie below the conduction band, and narrow the gap."], "caution": "Some of these results are doubtful; see the notes after them.", "structure": {"cell": {"a": 6.836, "b": 11.828, "c": 7.964, "beta": 106.58}, "sites": [["Tm", "2a", 0, 0, 0], ["Sc", "4g", 0, 0.3332, 0], ["In", "2d", 0, 0.5, 0.5], ["In", "4h", 0, 0.1636, 0.5], ["Se", "4i", 0.2757, 0, 0.7998], ["Se", "8j", 0.2388, 0.1712, 0.2036]], "relaxed_in": "r²SCAN+rVV10", "starting_structure": "a calculated one from the Alexandria database"}, "values": {"refractive_index_at_long_wavelengths": 3.12, "electronic_permittivity": 9.7, "refractive_index_at_589_nm": 3.8, "refractive_index_at_589_nm_by_polarisation": {"along a": 3.6, "along b": 3.61, "perpendicular to the ab plane": 4.17}, "birefringence_at_long_wavelengths": 0.262, "birefringence_at_589_nm": 0.57, "abbe_number": null, "onset_of_direct_absorption_at_1_per_μm_eV": 1.77, "onset_above_band_gap_eV": 1.11, "onset_of_direct_absorption_at_10_per_μm_eV": 2.29, "direct_absorption_at_589_nm_per_μm": 5.6, "efficiency_of_an_ideal_solar_cell_0.5_μm_thick_by_direct_absorption_percent": 7.7}, "ground_state": {"method": "r²SCAN+rVV10", "program": "our DFT code", "energy_above_hull_meV_per_atom": 39, "magnetic_order_without_4f_moments": "none"}, "notes_on_the_results": {"notes": ["Every transition is moved up by 0.32 eV, which makes the least direct gap 1.21 eV, as in HSE06. The band gap in HSE06 is 0.66 eV, and without phonons nothing is absorbed between the two.", "The transition across r²SCAN+rVV10's least direct gap, at the zone-boundary point k = (0, 0, 0.5), is forbidden or nearly so: its Kane energy 2|p|²/m is under 0.01 eV. The first transition at that point whose mean Kane energy is 1 eV or more lies 1.35 eV higher.", "Direct absorption that is under 1 per μm, but can still matter in a thick piece, begins at the least direct gap of 1.21 eV.", "Some polarisation reaches 1 per μm at 1.62 eV, and at 1.97 eV all of them do, a spread of 0.35 eV. The first polarisation lies perpendicular to the ab plane and the last along b, 90° apart.", "Up to 8 eV, the mean ε₂, smoothed by 0.1 eV, has peaks of 16 at 3.5 eV and 19 at 4.4 eV.", "Light of 589 nm lies above the direct gap, so the index there is the real part of a complex one, which we haven't tested and which can change fast with the wavelength. The mean index rises by 0.2937 from 656 to 486 nm, for an Abbe number of 9.5, which doesn't count, since the crystal absorbs at or near those wavelengths.", "Sunlight (AM1.5G) offers 61.1 mA/cm² above the band gap of 0.66 eV, of which a film 500 nm thick on a mirror, with no reflection at its front, absorbs 22.9 by direct transitions. With only the radiative loss of a perfect absorber with that gap, a film's efficiency would be 7.7%. With so indirect a gap a real film also absorbs with a phonon's help, as silicon does, and could be far more efficient.", "The remaining notes are on the crystal's structure and ground state.", "In r²SCAN+rVV10, a gap as narrow as this crystal's is often half the real one, or less."]}, "run_times": {"this_property": ["Our DFT code, HSE06 single point with band energies (12 atoms, 48 k-points, bands at 4 k-points): 2.5 min on 16 vCPUs (AMD EPYC).", "Our DFT code, r²SCAN+rVV10 single point with independent-particle optics (12 atoms, 100 k-points, 156 bands, k·p interpolation between the k-points): 1.9 min on 4 vCPUs (AMD EPYC).", "Our DFT code, r²SCAN+rVV10 single point with independent-particle optics (12 atoms, 100 k-points, 1 k-point for the optics, 34 empty bands): 22 s on 16 vCPUs (Intel Xeon).", "Together these used 53 vCPU-minutes."]}}